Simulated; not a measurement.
{"formula": "Ag2Cl6F", "space_group": "C2/c", "property": "plasma frequency and Fermi velocity", "method": {"name": "r²SCAN+rVV10", "program": "The DFT code and BoltzTraP2 26.3.1", "known_error": "In our tests on 28 metals, its plasma frequencies missed the measured ones by 13% in the median and were mostly too high, most of all in the magnets Fe and FeSn, at 1.7 and 2.6 times the measured."}, "notes": ["BoltzTraP2 interpolated the bands from 1036 irreducible k-points. The sums over the Fermi surface are at 300 K, without spin–orbit coupling. The plasma frequency is Drude's, unscreened. All electrons are taken to have one mean free path λ, which isn't calculated. Correlations that make electrons heavier are left out."], "caution": "The crystal's structure or ground state is in some doubt; see the notes after the results.", "structure": {"cell": {"a": 12.103, "b": 10.284, "c": 7.373, "beta": 103.46}, "sites": [["Ag", "8f", 0.1674, 0.1581, 0.3144], ["Cl", "8f", 0.0825, 0.4983, 0.8193], ["Cl", "8f", 0.1533, 0.2327, 0.6161], ["Cl", "8f", 0.1782, 0.0927, 0.017], ["F", "4e", 0, 0.1033, 0.25]], "relaxed_in": "r²SCAN+rVV10", "starting_structure": "a calculated one from the Alexandria database"}, "values": {"plasma_frequency_eV": 0.98, "rms_fermi_velocity_1e5_m_per_s": 1.3, "resistivity_times_mean_free_path_1e-16_ohm_m2": 73.7, "lowest_plasma_frequency_eV": 0.5, "highest_plasma_frequency_eV": 1.52, "resistivity_times_mean_free_path_along_best_axis_1e-16_ohm_m2": 33.1, "resistivity_times_mean_free_path_along_worst_axis_1e-16_ohm_m2": 203}, "ground_state": {"method": "r²SCAN+rVV10", "program": "dft", "energy_above_hull_meV_per_atom": 106, "magnetic_order": "none"}, "notes_on_the_results": {"notes": ["The plasma frequency is 1.52 eV along c, 0.56 along b and 0.50 normal to the bc plane, with a root mean square of 0.98. On their own k-mesh, these sums have 0.54 states per eV and atom at the Fermi level.", "The resistivity times λ is 33.1 × 10⁻¹⁶ Ω m² along c, 179 along b and 203 normal to the bc plane, with a harmonic mean of 73.7.", "The remaining notes are on the crystal's structure and ground state.", "The crystal's relaxation moved far from the starting structure.", "By the formula's charges, there are holes on its Ag or its anions, which r²SCAN+rVV10 may spread too far. So the real crystal may have moments or a gap, as most other salts with such holes do in our calculations."]}, "run_times": {"this_property": ["r²SCAN+rVV10 single point with band energies, 8 runs (18 atoms, 120 k-points): from 18 s (bands at 55 k-points) to 61 s (bands at 358 k-points) on 16 vCPUs (Intel Xeon), summing to 6.2 min.", "BoltzTraP2, band interpolation and Boltzmann transport, 4 runs (18 atoms): from 3 s (7 bands, 55 irreducible k-points) to 6 s (8 bands, 1,036 irreducible k-points) on 4 vCPUs, summing to 15 s.", "Together these used 1.7 vCPU-hours."]}}